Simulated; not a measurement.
{"formula": "LaPd4Ga8", "space_group": "I4/mmm", "property": "electric field gradients and quadrupole couplings", "method": {"name": "r²SCAN", "program": "our DFT code", "known_error": "In our tests on 74 crystals, 83 quadrupole couplings of various elements lay typically 10% from the measured ones, and within 25% four times in five, though small ones can be far off."}, "notes": ["The gradients are for atoms at rest. Vzz is the tensor's principal value of largest size. A coupling is the size of eQVzz/h, for the isotope's tabulated quadrupole moment Q (Stone, IAEA, INDC(NDS)-0833, 2021). A site's number counts its element's sites in the structure's order.", "The gradient at Pd is what is left of large parts that cancel. In our repeats of gradients over 0.3 × 10²¹ V/m² that passed our other checks, our DFT code's and VASP's sizes differed by over a quarter at 3 of 36 sites of Pd and 12 of 55 of Pt."], "caution": "Some of these results are doubtful; see the notes after them.", "structure": {"cell": {"a": 8.883, "c": 5.514}, "sites": [["La", "2a", 0, 0, 0], ["Pd", "8f", 0.25, 0.25, 0.25], ["Ga", "8i", 0.3517, 0, 0], ["Ga", "8j", 0.276, 0.5, 0]], "relaxed_in": "r²SCAN", "starting_structure": "a calculated one from the Alexandria database"}, "values": {"sites": {"La": {"Vzz_1e21_V_per_m2": 6.88, "asymmetry": 0.0, "isotope": "139La", "quadrupole_coupling_size_MHz": 34.3, "highest_NQR_line_MHz": 7.34}, "Pd": {"Vzz_1e21_V_per_m2": -3.67, "asymmetry": 0.18, "isotope": "105Pd", "quadrupole_coupling_size_MHz": 58.5, "highest_NQR_line_MHz": 17.4}, "Ga1": {"Vzz_1e21_V_per_m2": 7.9, "asymmetry": 0.31, "Vzz_axis": "along c", "isotope": "69Ga", "quadrupole_coupling_size_MHz": 32.7, "highest_NQR_line_MHz": 16.6}, "Ga2": {"Vzz_1e21_V_per_m2": 5.77, "asymmetry": 0.52, "Vzz_axis": "at right angles to c", "isotope": "69Ga", "quadrupole_coupling_size_MHz": 23.9, "highest_NQR_line_MHz": 12.4}}}, "ground_state": {"method": "r²SCAN", "program": "our DFT code", "energy_above_hull_meV_per_atom": 80, "magnetic_order": "none"}, "notes_on_the_results": {"notes": ["By Löwdin's projections, Ga1's p orbital along the axis of Vzz holds 0.57 electrons, and the two across it 0.76 each on average; Ga2's p orbital along the axis of Vzz holds 0.63 electrons, and the two across it 0.76 each on average. These counts move charge from anions to cations, so they compare only between sites with like neighbours, and to about 0.03 electron. In our tests an imbalance of under 0.2 electron followed the gradient poorly.", "At La and Pd, a coarser mesh of k-points may change the gradient by up to a quarter, or by 0.04 × 10²¹ V/m² where it is small."]}, "run_times": {"this_property": ["Our DFT code, r²SCAN single point with electric field gradients (13 atoms, 864 k-points): 12 s on 16 vCPUs (AMD EPYC).", "Our DFT code, r²SCAN single point with electric field gradients (13 atoms, 384 k-points): 29 s on 4 vCPUs (Intel Xeon).", "Our DFT code, r²SCAN single point (13 atoms, 384 k-points): 73 s on 4 vCPUs (Intel Xeon).", "Together these used 10 vCPU-minutes."]}}